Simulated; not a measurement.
{"formula": "Sr5Ta4O15", "space_group": "P-3m1", "property": "Seebeck coefficient against doping and temperature", "of": {"carriers": "holes"}, "method": {"name": "Boltzmann equation at a constant relaxation time, on HSE06's bands with spin–orbit coupling, as our own script fitted them to its levels and r²SCAN's", "program": "The DFT code and BoltzTraP2 26.3.1", "known_error": "In our only tests with gaps over 1 eV in r²SCAN, on three oxides and TiCoSb, whose gaps reach 2.2 eV, it fell short of all 14 measured coefficients, typically by a third. Our checks add no k-points between the lines that a note describes, so a value can occasionally be off by several times what they show, above all where many bands cross near an edge, as in a supercell."}, "notes": ["Each mass is that of one parabolic band with as many holes and the same conductivity or Seebeck coefficient.", "The values without an axis are for grains of all orientations side by side.", "While one sign of carrier conducts, the coefficient depends on how the relaxation time changes with energy, and not on its length. The second set of values has scattering in proportion to the density of states, which in doped crystals missed measurements by more, nearly always falling short, and sometimes had the wrong sign.", "Doping only moves the Fermi level in the static crystal's bands, which is crude at 10²¹ per cm³. Phonon drag and polarons are left out, and whether the crystal can be so doped or so heated isn't calculated.", "The remaining notes are on the crystal's structure and ground state.", "In a wide-gap oxide of Ti, V, Nb, Ta, Mo or W, the gap in r²SCAN is typically 0 to 15% below the measured edge of absorption, by our tests.", "With spin–orbit coupling a gap in r²SCAN is usually too narrow, so it needn't be nearer the real one than the gap without."], "caution": "Some of these results are doubtful; see the notes after them.", "structure": {"cell": {"a": 5.661, "c": 11.538}, "sites": [["Sr", "1a", 0, 0, 0], ["Sr", "2d", "1/3", "2/3", 0.2219], ["Sr", "2d", "1/3", "2/3", 0.5598], ["Ta", "2c", 0, 0, 0.3179], ["Ta", "2d", "1/3", "2/3", 0.8952], ["O", "3e", 0.5, 0, 0], ["O", "6i", 0.1651, 0.8349, 0.8074], ["O", "6i", 0.1687, 0.8313, 0.3908]], "relaxed_in": "r²SCAN", "starting_structure": "a calculated one from the Materials Project"}, "values": {"net_doping_per_cm3": [1e+18, 1e+19, 1e+20, 1e+21], "seebeck_coefficient_microvolt_per_K": {"300 K": [572, 375, 184, 44], "600 K": [658, 460, 265, 110], "900 K": [729, 531, 336, 167]}, "seebeck_coefficient_with_scattering_by_density_of_states_microvolt_per_K": {"300 K": [531, 334, 153, 2], "600 K": [610, 412, 217, 35], "900 K": [660, 462, 265, 78]}, "seebeck_coefficient_by_axis_microvolt_per_K": {"a": {"300 K": [575, 377, 185, 36], "600 K": [654, 456, 260, 103], "900 K": [723, 525, 330, 162]}, "c": {"300 K": [509, 312, 146, 134], "600 K": [747, 550, 369, 189], "900 K": [813, 615, 418, 221]}}, "conductivity_over_relaxation_time_1e18_per_ohm_m_s": {"300 K": [0.014, 0.14, 1.3, 8.8], "600 K": [0.011, 0.11, 1.0, 7.7], "900 K": [0.0082, 0.082, 0.8, 6.5]}, "conductivity_over_relaxation_time_by_axis_1e18_per_ohm_m_s": {"a": {"300 K": [0.02, 0.2, 1.9, 12], "600 K": [0.016, 0.15, 1.5, 11], "900 K": [0.012, 0.12, 1.1, 8.8]}, "c": {"300 K": [0.0016, 0.015, 0.1, 2.2], "600 K": [0.0014, 0.014, 0.14, 2.1], "900 K": [0.0017, 0.017, 0.17, 1.9]}}, "fermi_level_below_the_valence_band_top_eV": {"300 K": [-0.11, -0.05, 0.02, 0.17], "600 K": [-0.28, -0.16, -0.03, 0.14], "900 K": [-0.48, -0.3, -0.12, 0.09]}, "conductivity_mass_in_electron_masses": {"300 K": [2.0, 2.1, 2.2, 3.2], "600 K": [2.6, 2.6, 2.7, 3.6], "900 K": [3.4, 3.4, 3.5, 4.3]}, "seebeck_mass_in_electron_masses": {"300 K": [1.8, 1.8, 1.8, 1.5], "600 K": [1.8, 1.8, 1.8, 2.0], "900 K": [2.1, 2.1, 2.1, 2.4]}, "highest_power_factor_over_relaxation_time_1e10_W_per_m_K2_s": {"300 K": 4.4, "600 K": 9.5, "900 K": 18}, "doping_at_that_power_factor_per_cm3": {"300 K": 1e+20, "600 K": 4e+20, "900 K": 1e+21}, "seebeck_coefficient_at_that_power_factor_microvolt_per_K": {"300 K": 166, "600 K": 152, "900 K": 167}, "gap_of_these_bands_eV": 4.39}, "ground_state": {"method": "r²SCAN", "program": "dft", "energy_above_hull_meV_per_atom": 14, "magnetic_order": "none"}, "notes_on_the_results": {"notes": ["The bands are r²SCAN's, corrected by a fit to HSE06's own levels at 36 k-points. Near the edges the fit misses a point that is left out of it by about 5 meV, on average.", "The bands have a gap of 4.39 eV, against a gap of 3.45 eV in r²SCAN with spin–orbit coupling.", "Within 0.3 eV of their top, the valence bands have maxima at A (one valley) and at Γ (one valley, shared by 3 bands, 0.25 eV lower). Valleys with a barrier of under 15 meV between them count as one. Where two bands cross, the interpolation can make the crossing look like a valley.", "The sums count the calculated bands' states within 1.2 eV of the band edges, with BoltzTraP2's limit on the Fermi function's argument (fd._FD_XMAX) set to 60. For the second set, our script finds the mean squared velocity at each energy in bins of 0.005 meV, on up to eight randomly shifted k-meshes.", "BoltzTraP2 interpolated the bands from 116 k-points that symmetry leaves distinct, and misses further points near the edges by about 3 meV. The crystal's lattice planes lie up to 11.5 Å apart, so each k-point near a band edge was put on a line of 16 across the zone, at right angles to those planes. As a check, the sums were repeated with lines of half as many, and with a Fourier series that is smoother from one line to the next, each time with other random shifts. That changes the given tables of Seebeck coefficients and conductivities by 5% or less, with a coefficient's size taken as at least 86 μV/K and at most 500.", "The highest power factor is sought among the dopings of 10¹⁷ to 10²¹ per cm³ that give the coefficient the carriers' own sign, and leave the Fermi level within 0.5 eV of the gap. At 900 K it is still rising at one of those limits.", "The remaining notes are on the crystal's structure and ground state.", "The crystal lies 14 meV per atom above another structure of this formula, one from the Materials Project in space group P-3c1."]}, "run_times": {"this_property": ["r²SCAN+SOC single point with band energies, 4 runs (24 atoms, 36 k-points): from 14 s (bands at 4 k-points) to 41 s (bands at 34 k-points) on 16 vCPUs (AMD EPYC), summing to 99 s.", "Gaussian-process model of a hybrid's correction to the bands, 3 runs: 2 s each on 4 vCPUs (AMD EPYC), summing to 6 s.", "HSE06+SOC single point with band energies, 5 runs (24 atoms, 18 k-points, bands at 6 k-points, light settings): 66 to 91 s each on 32 vCPUs (AMD EPYC), summing to 6.8 min.", "r²SCAN+SOC single point with band energies, 2 runs (24 atoms, 36 k-points, bands at 42 k-points): 62 to 65 s each on 16 vCPUs (Intel Xeon).", "BoltzTraP2, band interpolation and Boltzmann transport, 3 runs (24 atoms, 16 bands): from 17 s (60 irreducible k-points) to 20 s (116 irreducible k-points) on 4 vCPUs (AMD EPYC), summing to 56 s.", "BoltzTraP2, band interpolation and search for valleys (24 atoms, 16 bands, 38 irreducible k-points): 2 s on 4 vCPUs (AMD EPYC).", "Together these used 4.7 vCPU-hours."]}}